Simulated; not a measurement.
{"formula": "Sr6As3P", "space_group": "P2_1/c", "property": "effective masses", "method": {"name": "r²SCAN+rVV10 without spin–orbit coupling or phonons, as the bare bands' conductivity masses, averaged over each edge's carriers at 300 K", "program": "The DFT code and BoltzTraP2 26.3.1", "known_error": "In our tests against HSE06 with spin–orbit coupling, r²SCAN's mean masses were 8% off for the electrons of 12 semiconductors and 13% off for the holes of nine, which were mostly too light."}, "notes": ["A carrier's mass is the harmonic mean over directions.", "The distance to the next band is the least at one k-point, among the states within 0.1 eV of the edge.", "The remaining notes are on the crystal's structure and ground state.", "The gap in r²SCAN+rVV10 is typically 20 to 30% too narrow, by our tests."], "structure": {"cell": {"a": 7.658, "b": 8.133, "c": 13.399, "beta": 124.91}, "sites": [["Sr", "4e", 0.1152, 0.1858, 0.4267], ["Sr", "4e", 0.2419, 0.6904, 0.425], ["Sr", "4e", 0.4006, 0.0782, 0.2527], ["As", "2a", 0, 0, 0], ["As", "4e", 0.2246, 0.0746, 0.7497], ["P", "2d", 0.5, 0, 0.5]], "relaxed_in": "r²SCAN+rVV10", "starting_structure": "a calculated one from the Alexandria database"}, "values": {"electron_mass_mₑ": 0.21, "electron_masses_by_direction_mₑ": {"along b": 0.22, "across that direction": 0.21}, "electron_density_of_states_mass_mₑ": 0.2, "effective_density_of_conduction_states_at_300_K_per_cm3": 2.3e+18, "conduction_bottom_at": "Γ", "distance_to_the_next_conduction_band_eV": 0.49, "hole_mass_mₑ": 2.4, "hole_masses_by_direction_mₑ": {"at 14° from c": 1.7, "at 14° from the normal to the bc plane": 3.0, "along b": 3.4}, "hole_density_of_states_mass_mₑ": 3.6, "effective_density_of_valence_states_at_300_K_per_cm3": 1.7e+20, "valence_top_at": "Γ", "distance_to_the_next_valence_band_eV": 0.0}, "ground_state": {"method": "r²SCAN+rVV10", "program": "dft", "energy_above_hull_meV_per_atom": 50, "magnetic_order": "none"}, "run_times": {"this_property": ["r²SCAN+rVV10 single point with band energies, 6 runs (20 atoms, 18 k-points): from 15 s (bands at 28 k-points) to 57 s (bands at 320 k-points) on 16 vCPUs (AMD EPYC), summing to 3.6 min.", "BoltzTraP2, band interpolation and Boltzmann transport (20 atoms, 11 bands, 560 irreducible k-points): 10 s on 4 vCPUs (Intel Xeon).", "Together these used 59 vCPU-minutes."]}}